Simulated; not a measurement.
{"formula": "Sr4Cu2O7", "space_group": "P2_1/c", "property": "point defect", "of": {"defect": "interstitial H"}, "method": {"name": "r²SCAN supercell at one k-point, searched from several starting structures in PBEsol, corrected for its size, and set against HSE06's band edges", "program": "VASP 6.6.1, with our DFT code for the band edges and the permittivity, and pydefect 0.10.1 for the correction"}, "notes": ["Charges from +1 to −1 were calculated, in a supercell of 104 atoms whose images lie 10.9 Å apart. There, at one mean-value k-point, away from Γ, VASP relaxed eleven defect structures with PBEsol, and then, with r²SCAN, the best at each charge that the defect held. A relaxation stops, often at its first step in the second functional, once it is predicted to gain under 4 meV more in the first or 8 meV in the second, and that gain is counted. One that runs out of steps may have up to 50 meV left. The size correction (after Kumagai and Oba) uses a static permittivity of 11.6 to 16.5 by axis.", "Only its likeliest places were calculated, so a lower one may have been missed. Only the nearest neighbours are listed, so longer bonds may be left out.", "The remaining notes are on the crystal's structure and ground state.", "In our tests on oxides and fluorides of Cu or Ag that is beyond divalent, the gap in r²SCAN was typically 45 to 65% narrower than HSE06's, which may itself be too wide."], "structure": {"cell": {"a": 6.711, "b": 5.449, "c": 10.74, "beta": 113.7}, "sites": [["Sr", "4e", 0.2876, 0.2247, 0.2051], ["Sr", "4e", 0.2876, 0.7339, 0.4397], ["Cu", "4e", 0.0006, 0.2437, 0.3831], ["O", "2a", 0, 0, 0], ["O", "4e", 0.0007, 0.5066, 0.7749], ["O", "4e", 0.3081, 0.7277, 0.1892], ["O", "4e", 0.3092, 0.2361, 0.4646]], "relaxed_in": "r²SCAN", "starting_structure": "a calculated one from the Materials Project"}, "values": {"host_band_gap_eV": 2.17, "stable_charges": [1, 0], "transition_levels": [{"charges": "+1/0", "above_valence_band_eV": 1.51, "below_conduction_band_eV": 0.66}], "formation_energy_with_fermi_level_at_valence_band_top_eV": {"+1": -0.52, "0": 0.99, "-1": 3.85}, "formation_energy_with_fermi_level_in_mid_gap_eV": 0.56, "growth_for_these_energies": {"chemical_potentials_from_elements_at_0_K_eV": {"H": -1.5}, "in_equilibrium_with": ["solid SrCu₂O₄ (structure by analogy)", "solid Sr₂CuO₃ from the Materials Project", "solid Sr(OH)₂ from the Materials Project"]}, "unpaired_electrons": {"+1": 0, "0": 1}, "capture_of_a_carrier": {"charge_before": 0, "captures": "hole", "zero_phonon_line_eV": 1.51, "relaxation_energy_eV": 0.33, "mean_phonon_energy_meV": 54, "huang_rhys_factor": 6.2, "classical_barrier_to_nonradiative_capture_eV": 1.04, "emission_peak_if_radiative_eV": 1.18, "emission_width_at_300_K_eV": 0.36}}, "ground_state": {"method": "r²SCAN", "program": "our DFT code", "energy_above_hull_meV_per_atom": 0, "magnetic_order": "none"}, "notes_on_the_results": {"notes": ["Aligned by the mean electrostatic potential, HSE06's valence-band top lies 0.77 eV below r²SCAN's, and its conduction-band bottom 0.35 eV above r²SCAN's, whose gap is 1.05 eV with the supercell's settings. Unless it is said below, a deep level stays put while those edges move, so its depth changes by that edge's shift.", "At a charge of +1, it has 1 O at 1.01 Å. At a charge of 0, with one unpaired electron and 44% of the atoms' spin on one Cu, it has 1 O at 0.99 Å.", "At a charge of −1 it or the atoms near it can rearrange, but the best such structure that was found misses being stable by 0.69 eV where it comes nearest: it has 1 O at 0.99 Å.", "By these energies the crystal can't form from O₂ at 1000 K and 1 bar (−1.10 eV for O), so the growth that needs the least of that gas is taken, whether or not it is the best. From H₂ gas at 1000 K and 1 bar, whatever else that would form, H⁺ costs −1.31 eV with the Fermi level at the valence-band top.", "At a charge of 0 the defect can capture a hole from the valence-band top, which frees 1.51 eV. The atoms then move, by 1.6 amu^½ Å in mass-weighted distance, and give 0.33 eV to phonons, so the emission peaks at 1.18 eV. Of that relaxation, 0.11 eV is the correction for the cell's size, mostly for the ions' polarisation beyond it. The motion and its forces are only those within the cell. By the forces that set off that motion, the phonons' mean energy is 54 meV, and so the Huang–Rhys factor is 6.2. That makes the band 0.32 eV wide at half its height in the cold, and 0.36 eV at 300 K. The two states' parabolas cross 1.0 eV up, which is the classical barrier to capture without light. Any error in HSE06's gap passes into these energies. Stiff modes rule the phonons' mean energy, so the Huang–Rhys factor is a lower bound. In our tests in GaN, this method's emission peaks were 0.15 to 0.9 eV too low.", "Steam and hydrogen's other gaseous compounds are counted only as solids at 0 K, so in a crystal that hydrogen reduces easily the true formation energy is higher. With the Fermi level less than 0.52 eV above the valence-band top its energy is below zero, so it would form until it had pushed the Fermi level back."], "on_the_method": {"known_error": "This sort of defect wasn't checked systematically, but donors' levels deeper than 0.1 eV were 0.4 eV from measured ones on average, and anion vacancies' 0.6 eV; formation energies were 0.5 eV off for Schottky and Frenkel pairs, nearly all in halides, and a like calculation of neutral oxygen vacancies was 0.8 eV off."}}, "run_times": {"this_property": ["Our DFT code, r²SCAN single point (26 atoms, 36 k-points): 17 s on 4 vCPUs (AMD EPYC).", "Our DFT code, HSE06 single point with band energies (26 atoms, 50 k-points, bands at 5 k-points): 6.5 min on 16 vCPUs (AMD EPYC).", "Our DFT code, r²SCAN single point with band energies (26 atoms, 64 k-points, bands at 4 k-points): 11 s on 16 vCPUs (Intel Xeon).", "Our DFT code, r²SCAN DFPT Γ-point phonons, permittivity and Born charges with their ground state (26 atoms, 72 k-points, further k-points of its own for the field's response): 2.9 min on 16 vCPUs (AMD EPYC).", "pydefect, finite-size charge corrections, 20 runs: 2 to 5 s each on 4 vCPUs (AMD EPYC), summing to 56 s.", "Its runs, timed or not, include those on the perfect crystal, and any on an element, but not those behind its hull of competing phases."]}}